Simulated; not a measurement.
{"formula": "KNiPO4·H2O", "space_group": "Pmn2_1", "property": "spontaneous polarisation and its reversal", "method": {"name": "r²SCAN+U (U = 2.4 eV on Ni), with a search for a non-polar structure from which the Berry phase could be followed, at 0 K", "program": "The DFT code, with our own scripts for that search", "known_error": "The error of these figures isn't known, since our tests against measurement counted no such run."}, "notes": ["The search went on to far references, which take a large shear, or a shift of over 1.2 Å for some atom or 0.56 Å as a root mean square.", "The remaining notes are on the crystal's structure and ground state.", "In our tests on oxides of divalent Mn or Ni, the gap in r²SCAN with a U was mostly too narrow, by up to 1.8 eV.", "r²SCAN+U can choose the wrong magnetic order, or give one to a crystal that really has none."], "structure": {"cell": {"a": 5.544, "b": 8.208, "c": 4.723}, "sites": [["K", "2a", 0, 0.0459, 0], ["Ni", "2a", 0, 0.4837, 0.1341], ["H", "4b", 0.1403, 0.308, 0.5515], ["P", "2a", 0, 0.7104, 0.5596], ["O", "2a", 0, 0.2911, 0.4296], ["O", "2a", 0, 0.6814, 0.8792], ["O", "2a", 0, 0.8916, 0.4966], ["O", "4b", 0.2221, 0.6243, 0.4155]], "relaxed_in": "r²SCAN+U (U = 2.4 eV on Ni)", "starting_structure": "a calculated one from the Materials Project"}, "values": {"spontaneous_polarisation_μC_per_cm2": null, "switching_barrier_upper_bound_meV_per_atom": null, "polar_well_depth_upper_bound_meV_per_atom": null, "ideal_switching_field_upper_bound_MV_per_cm": null}, "ground_state": {"method": "r²SCAN+U", "program": "dft", "energy_above_hull_meV_per_atom": 0, "magnetic_order": "antiferromagnetic"}, "notes_on_the_results": {"notes": ["No polarisation or barrier is given. The reference is a non-polar structure halfway to the reversed crystal, but the electrons' state and its Berry phase couldn't be followed smoothly to it. Each atom is taken straight to a nearby place of its kind in the reversed copy, so routes on which a group turns far, and most on which layers slide, aren't tried.", "Relaxed with its symmetry held, the reference has space group P2_1/m, and came out 292 meV per atom above the crystal.", "With its own axes and origin, it has a = 5.711 Å, b = 3.912 Å, c = 10.062 Å and beta = 103.48°, with K at 2e (0.2311, 0.25, 0.4815), Ni at 2e (0.3056, 0.25, 0.0037), H at 2e (0.591, 0.25, 0.2854), H at 2e (0.8422, 0.25, 0.2534), P at 2e (0.7724, 0.25, 0.8063), O at 2e (0.046, 0.25, 0.842), O at 2e (0.2545, 0.25, 0.1825), O at 2e (0.641, 0.25, 0.6584), O at 2e (0.6429, 0.25, 0.9332) and O at 2e (0.7638, 0.25, 0.3291).", "The calculations for this reference didn't settle, so no depth is given for the polar well.", "A far one, in space group P2_1/m, lies 437 meV per atom above the crystal. It gives no polarisation, since its moments aren't the crystal's."]}, "run_times": {"this_property": ["r²SCAN+U relaxation, 10 runs (40 atoms, spin-polarised): from 15 s (20 k-points, 2 steps) to 2.0 min (24 k-points, 22 steps) on 16 vCPUs, summing to 11 min.", "r²SCAN+U single point, 5 runs: from 12 s (20 atoms, 168 k-points) to 75 s (40 atoms, 100 k-points, spin-polarised) on 16 vCPUs (AMD EPYC), summing to 3.0 min.", "r²SCAN+U single point with band energies, 9 runs (40 atoms): from 28 s (90 k-points, bands at 10 k-points, spin-polarised) to 61 s (96 k-points, bands at 55 k-points, spin-polarised) on 16 vCPUs (AMD EPYC), summing to 6.2 min.", "r²SCAN+U single point with Berry-phase polarisation, 14 runs (40 atoms, 63 k-points, spin-polarised): 2.2 to 6.2 min each on 16 vCPUs (AMD EPYC), summing to 48 min.", "The learned potential PET-OMat, screening of polarisation-switching paths (40 atoms, 2 paths): 50 s on 4 vCPUs (AMD EPYC).", "Together these used 18 vCPU-hours."]}}